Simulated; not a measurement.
{"material": "Os(0001) on Al₂O₃(0001) (corundum structure)", "family": "metal films on oxides and halides", "design": {"metal": "Os(0001)", "substrate": "Al2O3(0001)"}, "interface": "Os(0001) on Al₂O₃(0001) (corundum structure)", "metal_structure": "hcp", "model": "A clean film on a clean face, at 0 K. It is strained to a common cell with at least six of its atoms to a layer, and never to a smaller one or a multiple of that, even where the two lattices match, so it usually meets the face at many different sites. The work of adhesion is the work to part them, or twice the metal's surface energy if that is less. The contact angle follows from it by the Young–Dupré equation.", "method": "r²SCAN+rVV10 with PAW at 450 eV, in the DFT code. The learned potential PET-MAD searched for the face's reconstruction and the film's placing, and DFT relaxed the lowest that it found, with the ceramic's lower half held and the film's outer layers rigid. There is no dipole correction. Each material's crystal and surface energy, and an insulator's band edges, were calculated once beforehand, and aren't among this design's timed runs.", "check_against_measurements": {"summary": "The work of adhesion was compared with published wetting, mostly read at second hand (Harding 1970, Ogino 1973, Li 1992, Gladkikh 2015, and others). Nearly all is of liquid drops, whose works were divided by 0.78, the median ratio of the liquids' measured tensions to the calculated surface energies. On 46 pairs, changes were 0.73 J/m² off, against 0.84 for predicting none, but changes of substrate alone were no better than predicting none, and Fe, Co and Ni on silica came out about 1 J/m² too low. So the least change is supported only for a change of metal. A single contact angle, fitted to all pairs, does better, at 0.60. Pairs that reacted in the laboratory were left out, though some are allowed here, such as Ti on MgO. The angle was not scored, and the height and the barrier are unchecked. Three pairs that were found later, on Y₂O₃ and BaTiO₃, were missed by 0.4 to 0.6 J/m², and leave those figures nearly as they are. Only 16 of the listed crystals were compared, so the rest are unchecked, as are films of Sb, Bi and compounds.", "properties": {"work of adhesion": {"bar": "missed, with an error in a change of 0.73 J/m² where at most 0.45 was allowed, and 73% of signs right where 80% were needed", "least_change_taken_as_resolved": "0.8 J/m²"}}, "failed": {"a work of adhesion's change between two substrates": "an error in a change of 0.68 J/m², against a bar of 0.45 and 0.60 for predicting no change"}}, "known_limit": "The work to part is the strained film's, while the metal's surface energy is the unstrained one. The contact angle, the cap on the work of adhesion and any interface energy therefore mix the two, and may be biased where the strain changes the film's area by over 5%, as it does in this cell. The size of that bias wasn't calculated.", "work_of_adhesion_J_per_m2": 1.04, "work_to_part_J_per_m2": 1.04, "work_to_part_before_sides_relax_J_per_m2": 1.34, "work_to_part_by_PET_MAD_J_per_m2": 0.6, "contact_angle_degrees": 136, "metal_surface_energy_J_per_m2": 3.64, "ceramic_surface_energy_mean_of_both_faces_J_per_m2": 2.13, "first_layer_above_highest_ceramic_atom_angstrom": 2.42, "first_layer_to_nearest_ceramic_atom": {"Os–Al": {"least_angstrom": 2.58, "mean_angstrom": 2.99}, "Os–O": {"least_angstrom": 2.78, "mean_angstrom": 3.03}}, "area_angstrom2": 78.2, "film_principal_strains": [-0.0345, -0.0346], "angle_as_laid_between_film_shortest_in_plane_bond_and_face_shortest_repeat_degrees": 13.9, "k_mesh": [3, 3, 1], "electron_barrier_with_HSE06_edges_eV": 5.9, "ceramic_HSE06_gap_on_its_mesh_eV": 8.16, "barrier_range_over_the_middle_atoms_eV": 0.26, "barrier_definition": "The bulk's HSE06 conduction edge, lined up on the electrostatic potential at the slab's middle atoms, less the slab's r²SCAN+rVV10 Fermi level. The range is the span of those atoms' line-ups. That span is between single sites of a thin, relaxed slab, and isn't the mean's error. In 101 test designs the innermost atoms alone moved the mean by at most about 0.25 eV.", "bulk_HSE06_and_r2SCAN_edges_seconds_on_16_CPUs": 27, "structure_relaxed_by_PET_MAD": {"cell_angstrom": [[9.504, 0.0, 0.0], [-4.752, 8.231, 0.0], [0.0, 0.0, 27.121]], "elements": ["Al", "Al", "Al", "Al", "O", "O", "O", "O", "O", "O", "O", "O", "O", "O", "O", "O", "Al", "Al", "Al", "Al", "Al", "Al", "Al", "Al", "O", "O", "O", "O", "O", "O", "O", "O", "O", "O", "O", "O", "Al", "Al", "Al", "Al", "Al", "Al", "Al", "Al", "O", "O", "O", "O", "O", "O", "O", "O", "O", "O", "O", "O", "Al", "Al", "Al", "Al", "Al", "Al", "Al", "Al", "O", "O", "O", "O", "O", "O", "O", "O", "O", "O", "O", "O", "Al", "Al", "Al", "Al", "Os", "Os", "Os", "Os", "Os", "Os", "Os", "Os", "Os", "Os", "Os", "Os", "Os", "Os", "Os", "Os", "Os", "Os", "Os", "Os", "Os", "Os", "Os", "Os", "Os", "Os", "Os", "Os", "Os", "Os", "Os", "Os", "Os", "Os", "Os", "Os", "Os", "Os", "Os", "Os", "Os", "Os", "Os", "Os", "Os", "Os", "Os", "Os", "Os", "Os", "Os", "Os"], "positions_angstrom": [[-0.002, 2.741, 5.5], [-2.378, 6.857, 5.5], [4.75, 2.741, 5.5], [2.374, 6.857, 5.5], [3.876, 1.307, 5.658], [1.5, 5.422, 5.658], [8.628, 1.307, 5.658], [6.252, 5.422, 5.658], [1.678, 2.702, 5.659], [-0.698, 6.817, 5.659], [6.43, 2.702, 5.659], [4.054, 6.817, 5.659], [1.569, 0.101, 5.658], [-0.807, 4.216, 5.658], [6.321, 0.101, 5.658], [3.945, 4.216, 5.658], [4.75, 8.229, 6.536], [7.127, 4.114, 6.536], [-0.002, 8.229, 6.536], [2.374, 4.114, 6.536], [2.375, 1.37, 6.803], [-0.002, 5.486, 6.803], [7.127, 1.37, 6.803], [4.751, 5.486, 6.803], [-1.479, 8.226, 7.804], [0.897, 4.111, 7.804], [3.273, 8.226, 7.804], [5.649, 4.111, 7.804], [-1.635, 2.836, 7.804], [-4.011, 6.952, 7.804], [3.118, 2.836, 7.804], [0.742, 6.952, 7.804], [0.735, 1.281, 7.804], [-1.641, 5.396, 7.804], [5.487, 1.281, 7.804], [3.111, 5.396, 7.804], [-0.0, 2.744, 8.661], [-2.376, 6.859, 8.661], [4.752, 2.744, 8.661], [2.376, 6.859, 8.661], [-0.001, -0.001, 9.156], [-2.376, 4.119, 9.153], [4.756, -0.002, 9.154], [2.371, 4.115, 9.154], [1.473, 2.727, 9.98], [-0.908, 6.852, 9.972], [6.227, 2.743, 9.986], [3.851, 6.862, 10.01], [-0.729, 4.016, 9.973], [-3.116, 8.132, 9.998], [4.014, 4.025, 9.986], [1.655, 8.146, 9.991], [-0.738, 1.463, 9.999], [-3.13, 5.589, 9.986], [4.014, 1.468, 9.983], [1.639, 5.594, 9.979], [2.38, 1.365, 10.975], [-0.002, 5.49, 10.968], [7.133, 1.381, 10.984], [4.742, 5.484, 10.986], [0.01, 2.743, 11.251], [-2.38, 6.85, 11.253], [4.749, 2.742, 11.246], [2.369, 6.871, 11.267], [0.879, 1.415, 12.16], [-1.514, 5.524, 12.104], [5.63, 1.44, 12.139], [3.221, 5.551, 12.166], [3.088, 0.028, 12.134], [0.718, 4.164, 12.106], [7.841, 0.046, 12.195], [5.443, 4.152, 12.133], [3.174, 2.645, 12.123], [0.782, 6.787, 12.115], [7.945, 2.657, 12.144], [5.549, 6.749, 12.187], [4.764, 8.226, 12.611], [7.118, 4.111, 12.575], [-0.002, 8.25, 12.594], [2.374, 4.107, 12.591], [3.006, 15.459, 15.091], [4.82, 13.554, 15.101], [5.557, 16.083, 15.126], [5.914, 9.145, 15.072], [6.639, 11.652, 15.135], [7.376, 14.174, 15.074], [12.844, 8.485, 15.053], [8.468, 9.77, 15.104], [9.22, 12.293, 15.094], [9.956, 14.83, 15.052], [11.022, 10.389, 15.095], [2.263, 12.939, 15.142], [4.072, 11.038, 15.085], [3.366, 13.995, 17.247], [5.169, 12.079, 17.238], [5.926, 14.599, 17.241], [1.525, 15.883, 17.202], [7.012, 10.175, 17.275], [7.749, 12.716, 17.22], [8.479, 15.25, 17.196], [8.839, 8.285, 17.223], [9.571, 10.817, 17.226], [10.292, 13.355, 17.255], [11.401, 8.918, 17.256], [12.127, 11.441, 17.227], [4.448, 9.543, 17.197], [2.99, 15.458, 19.465], [4.818, 13.559, 19.465], [5.549, 16.092, 19.465], [5.914, 9.127, 19.465], [6.646, 11.66, 19.465], [7.377, 14.192, 19.465], [12.86, 8.494, 19.465], [8.473, 9.76, 19.465], [9.204, 12.293, 19.465], [9.935, 14.825, 19.465], [11.032, 10.393, 19.465], [2.259, 12.926, 19.465], [4.087, 11.026, 19.465], [3.356, 13.981, 21.621], [5.183, 12.082, 21.621], [5.914, 14.614, 21.621], [1.528, 15.88, 21.621], [7.011, 10.182, 21.621], [7.742, 12.715, 21.621], [8.473, 15.247, 21.621], [8.839, 8.283, 21.621], [9.57, 10.815, 21.621], [10.301, 13.348, 21.621], [11.398, 8.916, 21.621], [12.129, 11.448, 21.621], [4.452, 9.549, 21.621]]}, "structure_relaxed_by_DFT": {"cell_angstrom": [[9.504, 0.0, 0.0], [-4.752, 8.231, 0.0], [0.0, 0.0, 27.121]], "elements": ["Al", "Al", "Al", "Al", "O", "O", "O", "O", "O", "O", "O", "O", "O", "O", "O", "O", "Al", "Al", "Al", "Al", "Al", "Al", "Al", "Al", "O", "O", "O", "O", "O", "O", "O", "O", "O", "O", "O", "O", "Al", "Al", "Al", "Al", "Al", "Al", "Al", "Al", "O", "O", "O", "O", "O", "O", "O", "O", "O", "O", "O", "O", "Al", "Al", "Al", "Al", "Al", "Al", "Al", "Al", "O", "O", "O", "O", "O", "O", "O", "O", "O", "O", "O", "O", "Al", "Al", "Al", "Al", "Os", "Os", "Os", "Os", "Os", "Os", "Os", "Os", "Os", "Os", "Os", "Os", "Os", "Os", "Os", "Os", "Os", "Os", "Os", "Os", "Os", "Os", "Os", "Os", "Os", "Os", "Os", "Os", "Os", "Os", "Os", "Os", "Os", "Os", "Os", "Os", "Os", "Os", "Os", "Os", "Os", "Os", "Os", "Os", "Os", "Os", "Os", "Os", "Os", "Os", "Os", "Os"], "positions_angstrom": [[-0.002, 2.741, 5.5], [-2.378, 6.857, 5.5], [4.75, 2.741, 5.5], [2.374, 6.857, 5.5], [3.876, 1.307, 5.658], [1.5, 5.422, 5.658], [8.628, 1.307, 5.658], [6.252, 5.422, 5.658], [1.678, 2.702, 5.659], [-0.698, 6.817, 5.659], [6.43, 2.702, 5.659], [4.054, 6.817, 5.659], [1.569, 0.101, 5.658], [-0.807, 4.216, 5.658], [6.321, 0.101, 5.658], [3.945, 4.216, 5.658], [4.75, 8.229, 6.536], [7.127, 4.114, 6.536], [-0.002, 8.229, 6.536], [2.374, 4.114, 6.536], [2.375, 1.37, 6.803], [-0.002, 5.486, 6.803], [7.127, 1.37, 6.803], [4.751, 5.486, 6.803], [-1.479, 8.226, 7.804], [0.897, 4.111, 7.804], [3.273, 8.226, 7.804], [5.649, 4.111, 7.804], [-1.635, 2.836, 7.804], [-4.011, 6.952, 7.804], [3.118, 2.836, 7.804], [0.742, 6.952, 7.804], [0.735, 1.281, 7.804], [-1.641, 5.396, 7.804], [5.487, 1.281, 7.804], [3.111, 5.396, 7.804], [0.0, 2.744, 8.661], [-2.376, 6.859, 8.661], [4.752, 2.744, 8.661], [2.376, 6.859, 8.661], [-0.001, -0.001, 9.135], [-2.376, 4.12, 9.13], [4.758, -0.003, 9.129], [2.371, 4.115, 9.129], [1.475, 2.726, 9.98], [-0.912, 6.856, 9.963], [6.23, 2.75, 9.994], [3.852, 6.864, 10.02], [-0.732, 4.011, 9.966], [-3.121, 8.129, 10.004], [4.008, 4.026, 9.99], [1.657, 8.151, 9.992], [-0.736, 1.461, 10.005], [-3.136, 5.587, 9.989], [4.022, 1.462, 9.987], [1.644, 5.594, 9.974], [2.383, 1.363, 10.962], [-0.004, 5.489, 10.941], [7.136, 1.387, 10.976], [4.738, 5.48, 10.98], [0.013, 2.748, 11.237], [-2.378, 6.844, 11.239], [4.75, 2.744, 11.232], [2.364, 6.87, 11.25], [0.886, 1.414, 12.145], [-1.511, 5.519, 12.071], [5.641, 1.454, 12.141], [3.208, 5.56, 12.176], [3.085, 0.018, 12.131], [0.716, 4.17, 12.081], [7.838, 0.048, 12.189], [5.428, 4.152, 12.138], [3.177, 2.636, 12.106], [0.778, 6.791, 12.081], [7.958, 2.659, 12.151], [5.548, 6.739, 12.191], [4.766, 8.227, 12.575], [7.116, 4.116, 12.557], [0.003, 8.252, 12.554], [2.368, 4.098, 12.56], [3.002, 15.461, 15.0], [4.816, 13.549, 15.005], [5.545, 16.076, 15.044], [5.909, 9.153, 14.975], [6.642, 11.653, 15.054], [7.384, 14.172, 14.976], [12.835, 8.478, 14.952], [8.464, 9.758, 15.007], [9.216, 12.293, 14.991], [9.965, 14.821, 14.946], [11.025, 10.382, 14.988], [2.264, 12.927, 15.068], [4.067, 11.03, 14.988], [3.357, 13.985, 17.152], [5.178, 12.073, 17.14], [5.924, 14.605, 17.144], [1.518, 15.881, 17.107], [7.008, 10.176, 17.181], [7.744, 12.709, 17.123], [8.478, 15.25, 17.101], [8.842, 8.283, 17.124], [9.569, 10.812, 17.113], [10.297, 13.35, 17.165], [11.398, 8.91, 17.16], [12.122, 11.442, 17.132], [4.451, 9.536, 17.103], [2.989, 15.455, 19.333], [4.817, 13.555, 19.333], [5.548, 16.088, 19.333], [5.913, 9.123, 19.333], [6.644, 11.656, 19.333], [7.376, 14.189, 19.333], [12.859, 8.49, 19.333], [8.472, 9.756, 19.333], [9.203, 12.289, 19.333], [9.934, 14.822, 19.333], [11.031, 10.39, 19.333], [2.258, 12.922, 19.333], [4.086, 11.023, 19.333], [3.355, 13.978, 21.488], [5.182, 12.078, 21.488], [5.913, 14.611, 21.488], [1.527, 15.877, 21.488], [7.01, 10.179, 21.488], [7.741, 12.711, 21.488], [8.472, 15.244, 21.488], [8.838, 8.279, 21.488], [9.569, 10.812, 21.488], [10.3, 13.344, 21.488], [11.397, 8.912, 21.488], [12.128, 11.445, 21.488], [4.451, 9.546, 21.488]]}, "notes_on_the_results": {"warnings": ["The ceramic's highest atom, from which the height is taken, is one Al that stands 0.29 Å higher than the top of the bare face. It needn't have risen alone."]}, "run_times": ["search of a film's placings with PET-MAD (132 atoms): 92 s on 16 vCPUs (AMD EPYC).", "r²SCAN+rVV10 relaxation of a slab, 5 runs (52 to 132 atoms): 42 to 308 s each on 16 vCPUs (AMD EPYC, Intel Xeon).", "r²SCAN+rVV10 levels of a slab (132 atoms): 95 s on 16 vCPUs (AMD EPYC)."]}